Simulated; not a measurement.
{"formula": "Cs2AuZnO", "space_group": "P2_1/m", "property": "orbital make-up of the electronic states", "method": {"name": "r²SCAN+rVV10, with Löwdin's projections of the states", "program": "our DFT code", "known_error": "In our tests on 61 crystals, our DFT code and VASP agreed within 0.05 eV on a centre and 1 point on a share nine times in ten, but another choice of orbitals often changes a share by 10 to 60% of itself, and typically moves a centre by 0.1 eV, or by 0.3 for an early metal's d and 0.7 for a metal's p."}, "notes": ["Our DFT code projects the states on free atoms' orbitals, made orthogonal by Löwdin's method, and our own script averages over energy, so counts and shares are approximate.", "A shell's centre is the mean energy of the middle 80% of its filled states, over all its element's atoms, and its marks are the means around their 10% and 90% points. Its count includes its share of the bonds, so a formally empty shell has one too.", "What a shell has below the lowest energy that is counted, as in the 2s bands of N, O and F, is left out, so its count can be short.", "In our tests against measurement (in arXiv:1505.05245 and arXiv:2007.11150), r²SCAN put the d states of Zn and Cd 1.6 to 3.2 eV too high.", "Energies are from the Fermi level, and states are counted down to −12 eV, or −17 for Cs 5p and Zn 3d. A shell may have gaps between its marks, so its centre is a mean and needn't be a level. Weight in a distant band can pull a mark far out, and the centre too.", "Densities of states are of both spins, and are converged to about 5%, except beside narrow peaks and in dips. Those at the Fermi level are averaged over about 0.1 eV, so beside a steep edge they take in its tail.", "The empty d shell of Cs isn't projected on, though those of Ca, Sr and Ba are. So the other atoms' figures take in part of that weight, and can read up to about a fifth higher than they would beside one of those three.", "These states are calculated without spin–orbit coupling, which would split Au 5d and Cs 5p."], "caution": "Some of these results are doubtful; see the notes after them.", "structure": {"cell": {"a": 6.938, "b": 4.699, "c": 8.804, "beta": 105.28}, "sites": [["Cs", "2e", 0.0691, 0.25, 0.3421], ["Cs", "2e", 0.2447, 0.25, 0.9749], ["Au", "2e", 0.5755, 0.25, 0.3857], ["Zn", "2e", 0.5616, 0.25, 0.6886], ["O", "2e", 0.8136, 0.25, 0.829]], "relaxed_in": "r²SCAN+rVV10", "starting_structure": "a calculated one from the Alexandria database"}, "values": {"filled_shells": {"Cs 5p": {"electrons_per_atom": 5.9, "centre_eV": -9.93, "lower_mark_eV": -10.6, "upper_mark_eV": -9.3}, "Au 5d": {"electrons_per_atom": 9.9, "centre_eV": -4.42, "lower_mark_eV": -5.6, "upper_mark_eV": -3.7}, "Zn 3d": {"electrons_per_atom": 9.9, "centre_eV": -7.22, "lower_mark_eV": -7.4, "upper_mark_eV": -6.3}, "O 2p": {"electrons_per_atom": 5.4, "centre_eV": -2.66, "lower_mark_eV": -5.3, "upper_mark_eV": -2.0}}, "states_at_the_fermi_level_per_eV_per_atom": 0.11, "mean_states_per_eV_per_atom_in_ranges_from_the_fermi_level": {"−1.5 to 0 eV": 0.13, "−0.3 to 0 eV": 0.1, "0 to 0.3 eV": 0.19, "0 to 1.5 eV": 0.29}, "shares_at_the_fermi_level_percent": {"O 2p": 10, "Au 5d": 4, "Zn 3d": 1, "the rest": 85}, "states_at_the_fermi_level_per_eV_per_atom_of_its_element": {"Au 5d": 0.022, "Zn 3d": 0.006, "O 2p": 0.052}}, "ground_state": {"method": "r²SCAN+rVV10", "program": "our DFT code", "energy_above_hull_meV_per_atom": 31, "magnetic_order": "none"}, "notes_on_the_results": {"notes": ["Within 1.5 eV of the Fermi level the density of states, per eV and atom and averaged over about 0.1 eV, is highest (0.55) at +1.35 eV. Unaveraged, it is under 0.002, as in a gap or a very light band, from about −1.97 to −1.32 eV.", "The rest of the states lies in shells that aren't named, such as most elements' outer s, or in no orbital, as between the atoms. At the Fermi level it is so large that the named shells are a poor description. Most metals' empty p shells aren't projected on, so their neighbours' counts and shares take in part of that weight.", "The remaining notes are on the crystal's structure and ground state.", "The crystal's relaxation moved far from the starting structure."]}, "run_times": {"this_property": ["Our DFT code, r²SCAN+rVV10 single point with density of states (10 atoms, 240 k-points, 1,120-point k-mesh for the density of states): 91 s on 16 vCPUs (Intel Xeon)."]}}